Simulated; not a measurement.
{"series": "A free film of polar orthorhombic (Pca2₁) ZrO2 with (111) faces, 6 layers of cations thick, at its crystal's own lattice", "what_changes": "what cancels the polarisation's bound charge", "about": "These values are gathered from the members' own records, and the series may have further members that aren't given here. A pair of members is compared in the methods that have both. The methods disagree on it if two put it in opposite orders, each by more than any stated margin, and it's otherwise too close to tell if one is within that margin. Signs are counted likewise. A percentage is null where the mean size is within the margin. Agreement between methods doesn't show that they're right.", "quantities": [{"quantity": "the film's gap, in eV", "methods_and_checks": [{"for": ["nothing"], "about": "Single points, in VASP unless another code is named, on r²SCAN+rVV10 structures that the learned potential PET-MAD searched, at 0 K with static nuclei. One-shot HSE06 is HSE06's energy and levels on r²SCAN+rVV10's orbitals, without self-consistency. The crystals' ionisation energies in HSE06, one-shot or self-consistent, against 9 from photoemission on oxides and GaN: 7% off on average (our mark is 10%), and 3 are too large in size; the changes between them are 71% off (mark 50%), and 24 of 27 go the right way. This missed our marks. A search with twice the effort, from another seed, found a lower form, by over 0.02 J/m², in 0 of 40 bare films that keep their phase. The largest gain was 0.00 J/m², or 0% of their mean surface energy. The records give the forms so found, but a film with no such start may have missed as much. One-shot gaps are wider than self-consistent ones by 10% in TiO2, 32% in CeO2, and within 5% of them in our other compounds that had both."}, {"for": ["1 × (OH⁻ added on the polarisation's positive face and H⁺ added on its negative one)"], "about": "Single points, in VASP unless another code is named, on r²SCAN+rVV10 structures that the learned potential PET-MAD searched, at 0 K with static nuclei. One-shot HSE06 is HSE06's energy and levels on r²SCAN+rVV10's orbitals, without self-consistency. The crystals' ionisation energies in HSE06, one-shot or self-consistent, against 9 from photoemission on oxides and GaN: 7% off on average (our mark is 10%), and 3 are too large in size; the changes between them are 71% off (mark 50%), and 24 of 27 go the right way. This missed our marks. A search with twice the effort, from another seed, found a lower form, by over 0.02 J/m², in 3 of 34 films with an ending or moved ions that keep their phase. The largest gain was 0.09 J/m², or 8% of their mean surface energy. The records give the forms so found, but a film with no such start may have missed as much. With hydrogen on the faces, the levels depend on which of several nearly tied arrangements is lowest. In 33 of our first 94 watered films with several forms, those within 0.1 eV of each other differed by over 0.5 eV in the vacuum's step, and by up to 1.9 eV, or 30% of an ionisation energy. One-shot gaps are wider than self-consistent ones by 10% in TiO2, 32% in CeO2, and within 5% of them in our other compounds that had both."}], "members": [{"member": "nothing", "note": "Its faces have over 11 μC/cm² of uncancelled charge.", "r²SCAN+rVV10": 2.5, "one-shot HSE06": 3.71}, {"member": "1 × (OH⁻ added on the polarisation's positive face and H⁺ added on its negative one)", "r²SCAN+rVV10": 4.08, "one-shot HSE06": 5.31}], "agreement": {"margin": 0.05, "one-shot HSE06 against r²SCAN+rVV10": {"on_each_member's_sign": {"agree": 2, "disagree": 0}, "on_each_pair's_order": {"agree": 1, "disagree": 0}, "mean_difference": 1.22, "mean_absolute_difference_as_percent_of_the_mean_size": 37.1, "mean_absolute_difference_in_changes_between_members_as_percent_of_their_mean_size": 1.3}}}, {"quantity": "the vacuum's level beside the polarisation's negative face, over that beside its positive one, in eV", "methods_and_checks": [{"for": ["nothing"], "about": "Single points, in VASP unless another code is named, on r²SCAN+rVV10 structures that the learned potential PET-MAD searched, at 0 K with static nuclei. One-shot HSE06 is HSE06's energy and levels on r²SCAN+rVV10's orbitals, without self-consistency. It hasn't been checked against measurements. A search with twice the effort, from another seed, found a lower form, by over 0.02 J/m², in 0 of 40 bare films that keep their phase. The largest gain was 0.00 J/m², or 0% of their mean surface energy. The records give the forms so found, but a film with no such start may have missed as much."}, {"for": ["1 × (OH⁻ added on the polarisation's positive face and H⁺ added on its negative one)"], "about": "Single points, in VASP unless another code is named, on r²SCAN+rVV10 structures that the learned potential PET-MAD searched, at 0 K with static nuclei. One-shot HSE06 is HSE06's energy and levels on r²SCAN+rVV10's orbitals, without self-consistency. It hasn't been checked against measurements. A search with twice the effort, from another seed, found a lower form, by over 0.02 J/m², in 3 of 34 films with an ending or moved ions that keep their phase. The largest gain was 0.09 J/m², or 8% of their mean surface energy. The records give the forms so found, but a film with no such start may have missed as much. With hydrogen on the faces, the levels depend on which of several nearly tied arrangements is lowest. In 33 of our first 94 watered films with several forms, those within 0.1 eV of each other differed by over 0.5 eV in the vacuum's step, and by up to 1.9 eV, or 30% of an ionisation energy."}], "members": [{"member": "nothing", "note": "Its faces have over 11 μC/cm² of uncancelled charge.", "r²SCAN+rVV10": 1.84, "r²SCAN": 1.84, "PBEsol": 1.65, "LDA": 1.68}, {"member": "1 × (OH⁻ added on the polarisation's positive face and H⁺ added on its negative one)", "r²SCAN+rVV10": -0.44, "r²SCAN": -0.45, "PBEsol": -0.41, "LDA": -0.41}], "agreement": {"margin": 0.05, "all methods": {"on_each_member's_sign": {"agree": 2, "disagree": 0}, "on_each_pair's_order": {"agree": 1, "disagree": 0}}, "r²SCAN against r²SCAN+rVV10": {"on_each_member's_sign": {"agree": 2, "disagree": 0}, "on_each_pair's_order": {"agree": 1, "disagree": 0}, "mean_difference": -0.005, "mean_absolute_difference_as_percent_of_the_mean_size": 0.4, "mean_absolute_difference_in_changes_between_members_as_percent_of_their_mean_size": 0.4}, "PBEsol against r²SCAN+rVV10": {"on_each_member's_sign": {"agree": 2, "disagree": 0}, "on_each_pair's_order": {"agree": 1, "disagree": 0}, "mean_difference": -0.08, "mean_absolute_difference_as_percent_of_the_mean_size": 9.6, "mean_absolute_difference_in_changes_between_members_as_percent_of_their_mean_size": 9.6}, "LDA against r²SCAN+rVV10": {"on_each_member's_sign": {"agree": 2, "disagree": 0}, "on_each_pair's_order": {"agree": 1, "disagree": 0}, "mean_difference": -0.065, "mean_absolute_difference_as_percent_of_the_mean_size": 8.3, "mean_absolute_difference_in_changes_between_members_as_percent_of_their_mean_size": 8.3}}}, {"quantity": "the polar shift in the film's middle, as a percentage of the crystal's", "methods_and_checks": [{"for": ["nothing"], "about": "Single points, in VASP unless another code is named, on r²SCAN+rVV10 structures that the learned potential PET-MAD searched, at 0 K with static nuclei. One-shot HSE06 is HSE06's energy and levels on r²SCAN+rVV10's orbitals, without self-consistency. It hasn't been checked against measurements. A search with twice the effort, from another seed, found a lower form, by over 0.02 J/m², in 0 of 40 bare films that keep their phase. The largest gain was 0.00 J/m², or 0% of their mean surface energy. The records give the forms so found, but a film with no such start may have missed as much."}, {"for": ["1 × (OH⁻ added on the polarisation's positive face and H⁺ added on its negative one)"], "about": "Single points, in VASP unless another code is named, on r²SCAN+rVV10 structures that the learned potential PET-MAD searched, at 0 K with static nuclei. One-shot HSE06 is HSE06's energy and levels on r²SCAN+rVV10's orbitals, without self-consistency. It hasn't been checked against measurements. A search with twice the effort, from another seed, found a lower form, by over 0.02 J/m², in 3 of 34 films with an ending or moved ions that keep their phase. The largest gain was 0.09 J/m², or 8% of their mean surface energy. The records give the forms so found, but a film with no such start may have missed as much. With hydrogen on the faces, the levels depend on which of several nearly tied arrangements is lowest. In 33 of our first 94 watered films with several forms, those within 0.1 eV of each other differed by over 0.5 eV in the vacuum's step, and by up to 1.9 eV, or 30% of an ionisation energy."}], "members": [{"member": "nothing", "note": "Its faces have over 11 μC/cm² of uncancelled charge.", "r²SCAN+rVV10": 73.0}, {"member": "1 × (OH⁻ added on the polarisation's positive face and H⁺ added on its negative one)", "r²SCAN+rVV10": 104.0}]}]}